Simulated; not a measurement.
{"formula": "La8As3PS4", "space_group": "R-3m", "property": "Bader charges", "method": {"name": "r²SCAN+rVV10, with Bader's analysis of the density", "program": "our DFT code", "known_error": "In our tests on over 100 crystals, our DFT code's and VASP's mean charges of an element differed by 0.01 e in the median, and by about 0.3 e at most, in perchlorates, where our DFT code's match a calculation with all the electrons."}, "notes": ["A Bader charge is not an oxidation state: in a salt it's usually smaller, and in an alloy it also counts how the atoms share the space.", "Our own script averages the atoms' charges, and gives any maximum of the density on a bond between two like atoms of a non-metal or metalloid to those atoms.", "Electrons between the atoms, as in an electride, count as an atom's unless the density has a maximum there."], "structure": {"cell": {"a": 8.518, "c": 20.717}, "sites": [["La", "6c", 0, 0, 0.2507], ["La", "18h", 0.1649, 0.8351, 0.5832], ["As", "9d", 0.5, 0, 0.5], ["P", "3b", 0, 0, 0.5], ["S", "3a", 0, 0, 0], ["S", "9e", 0.5, 0, 0]], "relaxed_in": "r²SCAN+rVV10", "starting_structure": "a calculated one from the Alexandria database"}, "values": {"mean_charges_e": {"La": 1.64, "As": -1.76, "P": -1.84, "S": -1.5}, "mean_basin_volumes_Å3": {"La": 22.7, "As": 33.8, "P": 32.2, "S": 29.6}}, "ground_state": {"method": "r²SCAN+rVV10", "program": "our DFT code", "energy_above_hull_meV_per_atom": 4, "magnetic_order": "none"}, "run_times": {"this_property": ["Our DFT code, r²SCAN+rVV10 single point with Bader charges (16 atoms, 8×8×8 k-mesh): 32 s on 16 vCPUs (AMD EPYC)."]}}